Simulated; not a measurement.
{"formula": "AgGe13Si17P", "space_group": "Pm", "property": "Bader charges", "method": {"name": "r²SCAN, with Bader's analysis of the density", "program": "our DFT code", "known_error": "In our tests on over 100 crystals, our DFT code's and VASP's mean charges of an element differed by 0.01 e in the median, and by about 0.3 e at most, in perchlorates, where our DFT code's match a calculation with all the electrons."}, "notes": ["Sites are numbered by element in the order of the structure's list, and are given only where an element's atoms differ by 0.05 e or more.", "A Bader charge is not an oxidation state: in a salt it's usually smaller, and in an alloy it also counts how the atoms share the space.", "Our own script averages the atoms' charges, and gives any maximum of the density on a bond between two like atoms of a non-metal or metalloid to those atoms.", "Electrons between the atoms, as in an electride, count as an atom's unless the density has a maximum there."], "structure": {"cell": {"a": 5.601, "b": 3.924, "c": 30.882, "beta": 90.69}, "sites": [["Ag", "1a", -0.018, 0, -0.0035], ["Ge", "1a", 0.016, 0, 0.6246], ["Ge", "1a", 0.0313, 0, 0.8783], ["Ge", "1a", -0.005, 0, 0.1207], ["Ge", "1a", 0.254, 0, 0.436], ["Ge", "1a", 0.2713, 0, 0.69], ["Ge", "1b", 0.4873, 0.5, 0.1857], ["Ge", "1b", 0.5244, 0.5, 0.939], ["Ge", "1b", 0.515, 0.5, 0.4359], ["Ge", "1b", 0.5305, 0.5, 0.6892], ["Ge", "1b", 0.7367, 0.5, 0.1213], ["Ge", "1b", 0.7524, 0.5, 0.2496], ["Ge", "1b", 0.7692, 0.5, 0.5013], ["Ge", "1b", 0.7857, 0.5, 0.7545], ["Si", "1a", 0.0013, 0, 0.372], ["Si", "1a", 0.0189, 0, 0.5007], ["Si", "1a", 0.0347, 0, 0.7544], ["Si", "1a", 0.0027, 0, 0.2487], ["Si", "1a", 0.2394, 0, 0.1859], ["Si", "1a", 0.2549, 0, 0.311], ["Si", "1a", 0.2723, 0, 0.5623], ["Si", "1a", 0.2845, 0, 0.942], ["Si", "1a", 0.2894, 0, 0.8158], ["Si", "1a", 0.2522, 0, 0.0588], ["Si", "1b", 0.513, 0.5, 0.5634], ["Si", "1b", 0.4977, 0.5, 0.3119], ["Si", "1b", 0.4798, 0.5, 0.0583], ["Si", "1b", 0.5295, 0.5, 0.8168], ["Si", "1b", 0.7668, 0.5, 0.6249], ["Si", "1b", 0.7849, 0.5, 0.878], ["Si", "1b", 0.7594, 0.5, 0.3724], ["P", "1b", 0.7342, 0.5, 0.0044]], "relaxed_in": "r²SCAN", "starting_structure": "a calculated one from the Open Quantum Materials Database"}, "values": {"mean_charges_e": {"Ag": -0.17, "Ge": -0.18, "Si": 0.2, "P": -0.92}, "charges_of_unlike_sites_e": {"Ge1": -0.26, "Ge2": -0.35, "Ge3": -0.18, "Ge4": -0.17, "Ge5": -0.09, "Ge6": -0.17, "Ge7": -0.1, "Ge8": -0.09, "Ge9": -0.09, "Ge10": -0.08, "Ge11": -0.26, "Ge12": -0.26, "Ge13": -0.26, "Si1": 0.08, "Si2": 0.25, "Si3": 0.25, "Si4": 0.17, "Si5": 0.25, "Si6": 0.02, "Si7": 0.09, "Si8": 0.41, "Si9": 0.08, "Si10": 0.25, "Si11": 0.09, "Si12": 0.08, "Si13": 0.7, "Si14": 0.09, "Si15": 0.26, "Si16": 0.27, "Si17": 0.1}, "mean_basin_volumes_Å3": {"Ag": 22.1, "Ge": 22.8, "Si": 19.8, "P": 23.5}}, "ground_state": {"method": "r²SCAN", "program": "our DFT code", "energy_above_hull_meV_per_atom": 62, "magnetic_order": "none"}, "run_times": {"this_property": ["Our DFT code, r²SCAN single point with Bader charges (32 atoms, 140 k-points): 72 s on 16 vCPUs (AMD EPYC)."]}}